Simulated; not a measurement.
{"formula": "TlAgSr2Br6", "space_group": "R3", "property": "effective masses", "method": {"name": "r²SCAN+rVV10 without spin–orbit coupling or phonons, as the bare bands' conductivity masses, averaged over each edge's carriers at 300 K", "program": "The DFT code and BoltzTraP2 26.3.1", "known_error": "Without spin–orbit coupling, masses in compounds of Tl, Pb, Bi, Po or At can be far off, and in our tests on two lead chalcogenides were about four times the measured ones or more."}, "notes": ["A carrier's mass is the harmonic mean over directions.", "The distance to the next band is the least at one k-point, among the states within 0.1 eV of the edge.", "Spin–orbit coupling on its heavy atoms can change the masses markedly.", "Coordinates of k are in the reciprocal axes of the conventional cell.", "The remaining notes are on the crystal's structure and ground state.", "r²SCAN+rVV10 puts Cu's and Ag's filled d levels too high, so such a compound's gap is typically 1 to 2 eV too narrow, and can close.", "With spin–orbit coupling a gap in r²SCAN+rVV10 is usually too narrow, so it needn't be nearer the real one than the gap without."], "values": {"electron_mass_mₑ": 0.79, "electron_masses_by_direction_mₑ": {"in the ab plane": 0.61, "along c": 2.0}, "electron_density_of_states_mass_mₑ": 0.87, "effective_density_of_conduction_states_at_300_K_per_cm3": 2e+19, "conduction_bottom_at": "zone-boundary point k = (0, 0, 1.5)", "distance_to_the_next_conduction_band_eV": 1.17, "hole_mass_mₑ": 2.1, "hole_masses_by_direction_mₑ": {"in the ab plane": 2.4, "along c": 1.7}, "hole_density_of_states_mass_mₑ": 4.8, "effective_density_of_valence_states_at_300_K_per_cm3": 2.6e+20, "valence_top_at": "zone-boundary point k = (0, 0.5, 1)", "distance_to_the_next_valence_band_eV": 0.24}, "structure": {"cell": {"a": 7.659, "c": 20.608}, "sites": [["Tl", "3a", 0, 0, 0], ["Ag", "3a", 0, 0, 0.4863], ["Sr", "3a", 0, 0, 0.2913], ["Sr", "3a", 0, 0, 0.8024], ["Br", "9b", 0.0148, 0.3321, 0.555], ["Br", "9b", 0.0262, 0.6327, 0.0593]], "relaxed_in": "r²SCAN+rVV10", "starting_structure": "a calculated one from the Alexandria database"}, "ground_state": {"method": "r²SCAN+rVV10", "program": "dft", "energy_above_hull_meV_per_atom": 81, "magnetic_order": "none"}, "run_times": {"this_property": ["r²SCAN+rVV10 single point with band energies (10 atoms, 3×3×3 k-mesh, bands at 35 k-points): 23 s on 4 vCPUs (Intel Xeon).", "r²SCAN+rVV10 single point with band energies, 4 runs (10 atoms, 3×3×3 k-mesh): from 11 s (bands at 262 k-points) to 20 s (bands at 320 k-points) on 16 vCPUs, summing to 65 s.", "BoltzTraP2, band interpolation and Boltzmann transport (10 atoms, 4 bands, 520 irreducible k-points): 6 s on 4 vCPUs (Intel Xeon).", "Together these used 19 vCPU-minutes."]}}